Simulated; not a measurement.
{"formula": "Ag7VF12", "space_group": "R-3", "property": "refractive index and optical absorption", "method": {"name": "r²SCAN by independent particles, moved to HSE06's gap, without excitons, local fields, phonons or spin–orbit coupling", "program": "dft", "known_error": "We have no test on magnets, and in our tests on 54 other crystals with direct gaps over 1.2 eV, it missed the refractive index measured below the gap by 3% on average."}, "notes": ["The onsets share the error of HSE06's gap. In our tests on nine compounds of Cu with an early transition metal, HSE06 was usually too wide, by 0.3 eV on average, and in two such oxides of Ag it was within 0.25.", "Coordinates of k are in the reciprocal axes of the conventional cell.", "The remaining notes are on the crystal's structure and ground state.", "r²SCAN can choose the wrong magnetic order, or give one to a crystal that really has none."], "caution": "Some of these results are doubtful; see the notes after them.", "values": {"refractive_index_at_long_wavelengths": 2.61, "electronic_permittivity": 6.8, "refractive_index_at_589_nm": 1.41, "refractive_index_at_589_nm_by_polarisation": {"across c": 1.24, "along c": 1.78}, "birefringence_at_long_wavelengths": 0.643, "birefringence_at_589_nm": 0.54, "abbe_number": null, "onset_of_direct_absorption_at_1_per_μm_eV": 0.92, "onset_above_band_gap_eV": 0.0, "onset_of_direct_absorption_at_10_per_μm_eV": 0.95, "direct_absorption_at_589_nm_per_μm": 11, "efficiency_of_an_ideal_solar_cell_0.5_μm_thick_by_direct_absorption_percent": 30.4}, "structure": {"cell": {"a": 10.376, "c": 9.678}, "sites": [["Ag", "3a", 0, 0, 0], ["Ag", "18f", 0.0684, 0.4419, 0.8198], ["V", "3b", 0, 0, 0.5], ["F", "18f", -0.0506, 0.8368, 0.6052], ["F", "18f", 0.1261, 0.6774, 0.7755]], "relaxed_in": "r²SCAN", "starting_structure": "a calculated one from the Alexandria database"}, "ground_state": {"method": "r²SCAN", "program": "dft", "energy_above_hull_meV_per_atom": 31, "magnetic_order": "ferrimagnetic", "kind_of_order_is_decided_in_this_method": false}, "notes_on_the_results": {"notes": ["Every transition is moved up by 0.71 eV, which makes the least direct gap 0.92 eV, as in HSE06. That is also its band gap.", "The transition across r²SCAN's least direct gap, at the zone-boundary point k = (0.5, 0, 0.5), is weak: its Kane energy 2|p|²/m is 0.07 eV, as a mean over polarisations (0.09 across c and 0.02 along c). No transition at that point up to 3.0 eV higher has a mean Kane energy of 1 eV. But absorption is strong just above that gap, so the transition across the least direct gap doesn't describe the edge.", "Up to 8 eV, the mean ε₂, smoothed by 0.1 eV, has peaks of 10 at 1.2 eV, 1.0 at 4.3 eV, 2.3 at 5.7 eV and 2.1 at 6.2 eV.", "Light of 589 nm lies above the direct gap, so the index there is the real part of a complex one, which we haven't tested and which can change fast with the wavelength. The mean index doesn't rise from 656 nm to 486, where it is 1.75 and 1.46, so it has no Abbe number.", "Sunlight (AM1.5G) offers 52.0 mA/cm² above the band gap of 0.92 eV, of which a film 500 nm thick on a mirror, with no reflection at its front, absorbs 51.9. With only the radiative loss of a perfect absorber with that gap, a film's efficiency would be 30.4%. That is as uncertain as the absorption near the edge.", "The shift exceeds the gap that it corrects, so the strength of the absorption near the edge is uncertain. Where that absorption is strong, the index is uncertain too, even at long wavelengths. In a magnet one shift for all transitions is crude, and those within an ion's own shell, which colour many such crystals, are missing.", "HSE06 loses the moments that r²SCAN has, so its gap is that of a state without any.", "The remaining notes are on the crystal's structure and ground state.", "The crystal's relaxation moved far from the starting structure.", "The magnetic order is undecided, since the lowest states are too close to rank with confidence.", "In r²SCAN, a gap as narrow as this crystal's is often half the real one, or less."]}, "run_times": {"this_property": ["HSE06 single point with band energies, 2 runs (20 atoms, 3×3×3 k-mesh, spin-polarised): 58 s (bands at 3 k-points) and 75 s (bands at 9 k-points) on 16 vCPUs (AMD EPYC).", "PBEsol+U single point (20 atoms, 3×3×3 k-mesh, spin-polarised): 11 s on 4 vCPUs (AMD EPYC).", "HSE06 single point (20 atoms, 3×3×3 k-mesh, spin-polarised): 31 s on 16 vCPUs (AMD EPYC).", "r²SCAN single point with independent-particle optics (20 atoms, 160 k-points, 184 bands, k·p interpolation between the k-points, spin-polarised): 74 s on 16 vCPUs (AMD EPYC).", "r²SCAN single point with independent-particle optics (20 atoms, 160 k-points, 1 k-point for the optics, 29 empty bands, spin-polarised): 57 s on 16 vCPUs (AMD EPYC).", "Together these used 79 vCPU-minutes."]}}